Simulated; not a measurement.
{"formula": "HfZrZnAl", "space_group": "I-4m2", "property": "Bader charges", "method": {"name": "r²SCAN, with Bader's analysis of the density", "program": "our DFT code", "known_error": "In our tests on over 100 crystals, our DFT code's and VASP's mean charges of an element differed by 0.01 e in the median, and by about 0.3 e at most, in perchlorates, where our DFT code's match a calculation with all the electrons."}, "notes": ["A Bader charge is not an oxidation state: in a salt it's usually smaller, and in an alloy it also counts how the atoms share the space.", "Our own script averages the atoms' charges, and gives any maximum of the density on a bond between two like atoms of a non-metal or metalloid to those atoms.", "Electrons between the atoms, as in an electride, count as an atom's unless the density has a maximum there.", "The values leave out spin–orbit coupling."], "values": {"mean_charges_e": {"Hf": 0.8, "Zr": 0.88, "Zn": -0.95, "Al": -0.73}, "mean_basin_volumes_Å3": {"Hf": 17.8, "Zr": 16.9, "Zn": 19.2, "Al": 20.0}}, "structure": {"cell": {"a": 4.301, "c": 7.991}, "sites": [["Hf", "2a", 0, 0, 0], ["Zr", "2b", 0, 0, 0.5], ["Zn", "2c", 0, 0.5, 0.25], ["Al", "2d", 0, 0.5, 0.75]], "relaxed_in": "r²SCAN", "starting_structure": "a calculated one from the Alexandria database"}, "ground_state": {"method": "r²SCAN", "program": "our DFT code", "energy_above_hull_meV_per_atom": 91, "magnetic_order": "none"}, "run_times": {"this_property": ["Our DFT code, r²SCAN single point with Bader charges (4 atoms, 3,456 k-points): 33 s on 4 vCPUs (AMD EPYC)."]}}